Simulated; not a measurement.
{"formula": "Tl3Fe2S4", "space_group": "Pnma", "property": "effective masses", "method": {"name": "r²SCAN without spin–orbit coupling or phonons, as the bare bands' conductivity masses, averaged over each edge's carriers at 300 K", "program": "The DFT code and BoltzTraP2 26.3.1", "known_error": "We have no test on magnets or on bands as narrow as its holes', whose masses depend strongly on the functional, and whose real carriers often hop as small polarons."}, "notes": ["A carrier's mass is the harmonic mean over directions.", "The distance to the next band is the least at one k-point, among the states within 0.1 eV of the edge.", "Spin–orbit coupling on its heavy atoms can change the masses markedly.", "The moments are held in their order, which a real crystal may have lost at 300 K. Another order, even of nearly the same energy, can halve or double a heavy mass.", "Coordinates of k are in the reciprocal axes of the conventional cell.", "The remaining notes are on the crystal's structure and ground state.", "r²SCAN can choose the wrong magnetic order, or give one to a crystal that really has none."], "caution": "Some of these results are doubtful; see the notes after them.", "values": {"electron_mass_mₑ": 2.6, "electron_masses_by_direction_mₑ": {"along b": 1.6, "along a": 2.4, "along c": 9.2}, "electron_density_of_states_mass_mₑ": 4.3, "effective_density_of_conduction_states_at_300_K_per_cm3": 2.2e+20, "conduction_bottom_at": "zone-boundary point k = (0.5, 0, 0.5)", "distance_to_the_next_conduction_band_of_its_spin_eV": 0.0, "hole_mass_mₑ": 3.7, "hole_masses_by_direction_mₑ": {"along b": 1.8, "along a": 5.7, "along c": 9.9}, "hole_density_of_states_mass_mₑ": 3.2, "effective_density_of_valence_states_at_300_K_per_cm3": 1.4e+20, "valence_top_at": "Γ", "distance_to_the_next_valence_band_of_its_spin_eV": 0.0}, "structure": {"cell": {"a": 7.501, "b": 10.728, "c": 11.252}, "sites": [["Tl", "4c", 0.0948, 0.25, 0.2235], ["Tl", "8d", 0.0376, 0.0799, 0.8627], ["Fe", "8d", 0.0314, 0.1269, 0.5306], ["S", "4c", 0.2655, 0.25, 0.4693], ["S", "4c", 0.3747, 0.25, 0.8349], ["S", "8d", 0.1332, 0.5504, 0.6209]], "relaxed_in": "r²SCAN", "starting_structure": "a measured one from the Crystallography Open Database"}, "ground_state": {"method": "r²SCAN", "program": "dft", "energy_above_hull_meV_per_atom": 0, "magnetic_order": "antiferromagnetic"}, "notes_on_the_results": {"notes": ["HSE06 puts the conduction bottom at zone-boundary point k = (0, 0.5, 0.5), so the electrons' masses may differ from these.", "The gap of these bands, 1.10 eV, is well under HSE06's, 1.94, but HSE06 can overstate the gaps of such compounds, so either may be the nearer.", "The remaining notes are on the crystal's structure and ground state.", "Without a U, the gap in r²SCAN of a compound with moments on an open d shell can be several times too narrow."]}, "run_times": {"this_property": ["r²SCAN single point with band energies, 8 runs (36 atoms, 54 k-points, spin-polarised): from 37 s (bands at 1 k-point) to 11 min (bands at 160 k-points) on 16 vCPUs, summing to 35 min.", "BoltzTraP2, band interpolation and Boltzmann transport (36 atoms, 36 bands, 291 irreducible k-points): 5 s on 4 vCPUs (AMD EPYC).", "Together these used 9.4 vCPU-hours."]}}